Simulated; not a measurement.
{"series": "Capture at the levels of Li_Al–Y_Al in wurtzite AlN", "what_changes": "the charge", "about": "These values are gathered from the members' own records, and the series may have further members that aren't given here. A pair of members is compared in the methods that have both. The methods disagree on it if two put it in opposite orders, each by more than any stated margin, and it's otherwise too close to tell if one is within that margin. Signs are counted likewise. A percentage is null where the mean size is within the margin. Agreement between methods doesn't show that they're right.", "quantities": [{"quantity": "the level above the valence band, in eV", "methods_and_checks": ["DFT, in supercells of 120 to 224 sites, with the screened hybrid HSE06, r²SCAN with 1/ε∞ of exact exchange (DD-r²SCAN), the middle-range hybrid HISS and plain r²SCAN. Each has its own band edges and its own curves, along the line between the two charges' minima. A small v is a vacancy. HSE06's levels passed their lab check, missing 55 measured ones, mostly in Si, Ge and GaN, by 0.13 eV on average (10% of the gap), while HISS's and r²SCAN's failed it. HSE06's differences within a host missed by 0.14 eV, nearly their own mean size, its only three in oxides were about 0.4 eV too shallow, and no gate oxide or silicon nitride was checked."], "members": [{"member": "(+2/+1)", "note": "Its own record has further notes. It's outside the gap in r²SCAN. The search for starts, in HSE06 or r²SCAN, met a state well under its own lowest Li_Al–Y_Al(+2), at this charge or another, in which the host had rearranged further or another defect had formed. That state wasn't taken as a start.", "HSE06": 0.07, "DD-r²SCAN": 0.59, "HISS": 0.53, "r²SCAN": -0.36}, {"member": "(0/-1)", "note": "0 is never the stable charge. Its own record has further notes.", "HSE06": 1.13, "DD-r²SCAN": 1.69, "HISS": 1.61, "r²SCAN": 0.68}, {"member": "(-1/-2)", "HSE06": 1.9, "DD-r²SCAN": 2.44, "HISS": 2.36, "r²SCAN": 1.47}], "agreement": {"margin": 0.03, "all methods": {"on_each_pair's_order": {"agree": 3, "disagree": 0}}, "DD-r²SCAN against HSE06": {"on_each_member's_sign": {"agree": 3, "disagree": 0}, "on_each_pair's_order": {"agree": 3, "disagree": 0}, "mean_difference": 0.54, "mean_absolute_difference_as_percent_of_the_mean_size": 52.3, "mean_absolute_difference_in_changes_between_members_as_percent_of_their_mean_size": 2.2}, "HISS against HSE06": {"on_each_member's_sign": {"agree": 3, "disagree": 0}, "on_each_pair's_order": {"agree": 3, "disagree": 0}, "mean_difference": 0.467, "mean_absolute_difference_as_percent_of_the_mean_size": 45.2, "mean_absolute_difference_in_changes_between_members_as_percent_of_their_mean_size": 1.1}, "r²SCAN against HSE06": {"on_each_pair's_order": {"agree": 3, "disagree": 0}, "mean_difference": -0.437, "mean_absolute_difference_as_percent_of_the_mean_size": 42.3, "mean_absolute_difference_in_changes_between_members_as_percent_of_their_mean_size": 1.1}}}, {"quantity": "the mean of the two charges' relaxation energies, in eV", "methods_and_checks": ["DFT, in supercells of 120 to 224 sites, with the screened hybrid HSE06, r²SCAN with 1/ε∞ of exact exchange (DD-r²SCAN), the middle-range hybrid HISS and plain r²SCAN. Each has its own band edges and its own curves, along the line between the two charges' minima. A small v is a vacancy. These missed their lab check: 20 in HSE06, mostly in GaN, were too large by 0.17 eV on average (53% of their mean), as an offset and not a factor, though changes within a host were good to 28%."], "members": [{"member": "(+2/+1)", "note": "Its own record has further notes. r²SCAN's rests on an extended curve.", "HSE06": 0.75, "DD-r²SCAN": 0.87, "HISS": 0.93, "r²SCAN": 0.56}, {"member": "(0/-1)", "note": "0 is never the stable charge. Its own record has further notes.", "HSE06": 0.69, "DD-r²SCAN": 0.85, "HISS": 0.94, "r²SCAN": 0.5}, {"member": "(-1/-2)", "HSE06": 0.7, "DD-r²SCAN": 0.78, "HISS": 0.85, "r²SCAN": 0.56}], "agreement": {"margin": 0.03, "all methods": {"on_each_member's_sign": {"agree": 3, "disagree": 0}, "on_each_pair's_order": {"agree": 0}}, "DD-r²SCAN against HSE06": {"on_each_member's_sign": {"agree": 3, "disagree": 0}, "on_each_pair's_order": {"disagree": 0}, "mean_absolute_difference_as_percent_of_the_mean_size": 16.8, "mean_absolute_difference_in_changes_between_members_as_percent_of_their_mean_size": 133.3}, "HISS against HSE06": {"on_each_member's_sign": {"agree": 3, "disagree": 0}, "on_each_pair's_order": {"disagree": 0}, "mean_difference": 0.193, "mean_absolute_difference_as_percent_of_the_mean_size": 27.1, "mean_absolute_difference_in_changes_between_members_as_percent_of_their_mean_size": 166.7}, "r²SCAN against HSE06": {"on_each_member's_sign": {"agree": 3, "disagree": 0}, "on_each_pair's_order": {"disagree": 0}, "mean_difference": -0.173, "mean_absolute_difference_as_percent_of_the_mean_size": 24.3, "mean_absolute_difference_in_changes_between_members_as_percent_of_their_mean_size": 83.3}}}, {"quantity": "the classical barrier to capturing a hole, in eV, where the level is in the gap and the curves give one under 2.5", "methods_and_checks": ["DFT, in supercells of 120 to 224 sites, with the screened hybrid HSE06, r²SCAN with 1/ε∞ of exact exchange (DD-r²SCAN), the middle-range hybrid HISS and plain r²SCAN. Each has its own band edges and its own curves, along the line between the two charges' minima. A small v is a vacancy. These missed their lab check: half of 16 in HSE06 were 0.12 to 2.3 eV where the measured activation energy is under 0.09, so a high one doesn't show that the real capture is slow."], "members": [{"member": "(+2/+1)", "note": "Its own record has further notes.", "DD-r²SCAN": 0.02, "HISS": 0.04}, {"member": "(0/-1)", "note": "0 is never the stable charge. Its own record has further notes. HSE06's, DD-r²SCAN's, HISS's and r²SCAN's rest on an extended curve.", "HSE06": 0.07, "r²SCAN": 0.03}, {"member": "(-1/-2)", "note": "HSE06's, DD-r²SCAN's, HISS's and r²SCAN's rest on an extended curve."}]}]}